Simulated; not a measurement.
{"formula": "LuYO2(O2)", "space_group": "Cm", "property": "point defect", "of": {"defect": "Y vacancy"}, "method": {"name": "HSE06 supercell at one k-point, with the atoms held where r²SCAN left them after a search in PBEsol, and corrected for its size", "program": "VASP 6.6.1, with our DFT code for the band gap and the permittivities, and pydefect 0.10.1 for the correction", "known_error": "This sort of defect wasn't checked systematically, but donors' levels deeper than 0.1 eV were 0.3 eV from measured ones on average, and anion vacancies' 0.5 eV; it binds localised holes less deeply than our study in r²SCAN, by up to 2 eV in the widest gaps."}, "notes": ["Charges from +3 to −3 were calculated, in a supercell of 66 atoms whose images lie 9.5 Å apart. There, at one mean-value k-point, away from Γ, VASP relaxed 24 defect structures with PBEsol, and then, with r²SCAN, the best at each charge that the defect held. A relaxation stops, often at its first step in the second functional, once it is predicted to gain under 4 meV more in the first or 8 meV in the second, and that gain is counted. One that runs out of steps may have up to 50 meV left. The size correction (after Kumagai and Oba) uses a static permittivity of 10.4 to 11.6 by axis.", "The remaining notes are on the crystal's structure and ground state.", "The gap in r²SCAN is typically 20 to 30% too narrow, by our tests."], "caution": "Some of these results are doubtful; see the notes after them.", "structure": {"cell": {"a": 6.77, "b": 3.65, "c": 6.103, "beta": 96.04}, "sites": [["Lu", "2a", 0, 0, 0], ["Y", "2a", 0.3635, 0, 0.457], ["O", "2a", 0.0346, 0, 0.3693], ["O", "2a", 0.327, 0, 0.0773], ["O", "2a", 0.5872, 0, 0.7842], ["O", "2a", 0.7745, 0, 0.6817]], "relaxed_in": "r²SCAN", "starting_structure": "a calculated one from the Alexandria database"}, "values": {"host_band_gap_eV": 5.85, "stable_charges": null, "transition_levels": [{"charges": "0/-1", "above_valence_band_eV": null, "below_conduction_band_eV": null}, {"charges": "-1/-2", "above_valence_band_eV": null, "below_conduction_band_eV": null}, {"charges": "-2/-3", "above_valence_band_eV": 1.95, "below_conduction_band_eV": 3.91}]}, "ground_state": {"method": "r²SCAN", "program": "our DFT code", "energy_above_hull_meV_per_atom": 17, "magnetic_order": "none"}, "notes_on_the_results": {"notes": ["VASP then ran HSE06 on three of the defect's structures and on the perfect cell, with the atoms held. Those are the states that were stable in r²SCAN or might become so, and the hybrid hasn't tested any other charge. The valence-band top is the perfect cell's highest level, moved by r²SCAN's step from its k-point to the true top, and the gap of 5.9 eV is HSE06's by our DFT code.", "As the Fermi level rises through the gap, the defect's charge seems to go from 0 to −1, then −2, then −3. (0/−1) isn't settled: at a charge of 0, a further hole may well be held like the one before it, but this method can't show by how much. (−1/−2) isn't settled: at a charge of −1, a further hole may well be held like the one before it, but this method can't show by how much. (−2/−3) lies 1.95 eV above the valence-band top and 3.91 eV below the conduction-band bottom. It isn't known whether the defect can turn positive.", "Counting from the valence-band top, the study from r²SCAN's energies, in the same gap, has (0/−1) not settled; (−1/−2) not settled; (−2/−3) at 2.42 eV. That study's energy at a charge of −2 isn't plain r²SCAN's, whose self-interaction tends to spread a carrier. The trapped hole's energy is taken from its orbital, as calculated in the same structure without that carrier. Not all of that study's levels are settled.", "At a charge of −2, with one unpaired electron and 89% of the atoms' spin on two O, its 7 nearest O (at first 2.23 to 2.40 Å away) move about 0.2 Å outwards. At a charge of −3, its 7 nearest O (at first 2.23 to 2.40 Å away) move about 0.2 Å outwards.", "With self-interaction taken out, the study in r²SCAN traps a hole 2.42 eV from the valence-band top, at a charge of −2. Methods can differ by half an eV or more on such a carrier, even on one structure.", "The study in r²SCAN has these doubts, which the hybrid hasn't tested. Two or more of the vacancy's holes can bond the anions around it in many ways, and the search began from few of those. In our tests on cations' vacancies a wider one lowered some states by over 1 eV, and changed the stable charges of 25 of 38, mostly by adding a positive one low in the gap. So at the charges that hold that many holes the energy may be too high, and a stable charge or a level may be missing or wrong.", "HSE06 often makes so wide a gap too narrow, by a few tenths of an eV or, in the widest, by over 2 eV, so levels may lie further from one edge or both than is given, and one just inside the true gap may be missed."]}, "run_times": {"this_property": ["Our DFT code, r²SCAN single point (6 atoms, 128 k-points): 10 s on 4 vCPUs (Intel Xeon Platinum 8488C).", "Our DFT code, HSE06 single point with band energies (6 atoms, 75 k-points, bands at 8 k-points): 32 s on 16 vCPUs (AMD EPYC).", "Our DFT code, r²SCAN single point with band energies (6 atoms, 256 k-points, bands at 4 k-points): 7 s on 4 vCPUs (Intel Xeon 6975P-C).", "Our DFT code, r²SCAN DFPT Γ-point phonons, permittivity and Born charges with their ground state (6 atoms, 128 k-points, further k-points of its own for the field's response): 22 s on 4 vCPUs (Intel Xeon 6975P-C).", "pydefect, finite-size charge corrections, 38 runs: 2 to 5 s each on 4 vCPUs (AMD EPYC), summing to 1.8 min.", "Its runs, timed or not, include those on the perfect crystal, and the semilocal search for the defect's structures."]}}